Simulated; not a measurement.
{"formula": "Cs3Ac2NpSe6", "space_group": "C2/m", "property": "magnetic ground state among collinear orders", "method": {"name": "r²SCAN+rVV10", "program": "dft", "known_error": "On compounds of Ce, Yb and the actinides in our tests, it told rightly whether a magnet has a net moment or is an antiferromagnet in 29 of 41, and gave moments to 30 of 43 that have no magnetic order."}, "notes": ["The moments are spins alone, and a site's is that within a sphere whose radius is about 0.4 of its atom's shortest bond.", "The values with spin–orbit coupling rest on a further run, with no atom moved and the spins started along c. All the others leave it out. A small change in an actinide's spin doesn't show that the coupling matters little.", "A partly filled 5f shell has several states in r²SCAN, and a calculation can end in one that is up to 0.1 eV per atom above the lowest, with another gap and another ranking of the magnetic orders.", "The moments on neptunium are the spins alone, without the orbital moment, which opposes the spin and is usually as large or larger. The real moments on neptunium, and their order, may be quite different, or they may vanish.", "r²SCAN puts the filled 5f levels of neptunium too high and the empty ones too low, so the real gap may be much wider than r²SCAN's.", "With spin–orbit coupling a gap in r²SCAN+rVV10 is usually too narrow, so it needn't be nearer the real one than the gap without.", "The nearest spins form triangles, whose three spins can't all be opposed. So a non-collinear order, which this search leaves out, may be lower."], "caution": "Some of these results are doubtful; see the notes after them.", "values": {"magnetic_order": "antiferromagnetic", "kind_of_order_is_decided_in_this_method": true, "net_moment_μB_per_formula_unit": 0.0, "site_moments_μB": {"Np": [3.77, -3.77]}, "with_spin_orbit": {"sizes_of_spin_moments_μB": {"Np": 3.63}}, "without_it_on_the_same_k_points": {"sizes_of_spin_moments_μB": {"Np": 3.77}}, "list_of_orders": [{"order": "spins opposed in half of the Np–Np pairs at 7.82 Å and all at 8.74 Å", "energy_meV_per_magnetic_atom": -1.6}, {"order": "the ground state's order (spins opposed in half of the Np–Np pairs at 7.82 Å and none at 8.74 Å)", "energy_meV_per_magnetic_atom": -0.1}, {"order": "spins opposed in none of the Np–Np pairs at 7.82 Å and all at 8.74 Å", "energy_meV_per_magnetic_atom": 0.0}, {"order": "parallel spins", "energy_meV_per_magnetic_atom": 0}, {"order": "spins opposed in all of the Np–Np pairs at 7.82 Å and none at 8.74 Å", "energy_meV_per_magnetic_atom": 1.7}]}, "structure": {"cell": {"a": 7.821, "b": 13.545, "c": 8.738, "beta": 107.34}, "sites": [["Cs", "2a", 0, 0, 0], ["Cs", "4g", 0, 0.3309, 0], ["Ac", "4h", 0, 0.1663, 0.5], ["Np", "2d", 0, 0.5, 0.5], ["Se", "4i", 0.2448, 0, 0.6969], ["Se", "8j", 0.2257, 0.3397, 0.6955]], "relaxed_in": "r²SCAN+rVV10", "starting_structure": "a calculated one from the Alexandria database"}, "ground_state": {"method": "r²SCAN+rVV10", "program": "dft", "energy_above_hull_meV_per_atom": 6}, "notes_on_the_results": {"notes": ["By their coarse meshes of k-points, the list's energies can be several meV off.", "Spins are opposed in 2/3 of the Np–Np pairs at 7.82 Å and in none at 8.74 Å. The spins form alternating (110) layers, 6.5 Å apart. With its spins parallel, the net moment is 4.00 μB per formula unit, which counts the spin outside the spheres too.", "This is the lowest state found from six collinear starts. The list's distances and energies, per Np, are from rougher runs with fewer k-points, on the structure relaxed from parallel spins. With the two compared states relaxed and with the full k-points, this state lies 1.2 meV per Np below parallel spins. The list leaves out further states, from +1.9 up.", "The ground state's band edges weren't searched for again with spin–orbit coupling, so its gap with that may be too wide."]}}